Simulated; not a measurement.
{"formula": "MnB", "space_group": "Cmcm", "property": "core-level shift in X-ray photoemission", "of": {"line": "Mn 2p", "reference": "ferromagnetic MnP, in space group 62"}, "method": {"name": "r²SCAN without spin–orbit coupling, with a core electron lifted to the Fermi level on one atom in a supercell of 48 atoms, and the valence electrons relaxed (ΔSCF). Our own script subtracts the reference crystal's result", "program": "VASP 6.6.1", "known_error": "Our only tests on magnets were ten lines of Fe, Co, Ni, NiO, Co₃Sn₂S₂, CuBi₂O₄ and VN (to which r²SCAN gives moments), of which divalent Cu's lay 1.5 eV below the measured one, and the others from 0.7 below to 0.4 above, while in ionic oxides without moments most lines were about 1 eV too high."}, "notes": ["A positive shift is a higher binding energy than the reference's. The initial-state part is from the level's depth in the ground state, and the screening part is positive where the hole is screened less well than in the reference. Satellites, vibrations and surfaces are left out.", "The level's depth is from the crystal's own cell, and the screening part from two runs of the supercell with the same settings, with the hole and without. There the hole's atom is a species of its own, and the others may have softer PAW files.", "The reference was calculated at its measured structure.", "The remaining notes are on the crystal's structure and ground state.", "r²SCAN can give a metal moments that are too large, or that the real one lacks, and can choose the wrong order."], "structure": {"cell": {"a": 2.972, "b": 7.625, "c": 2.945}, "sites": [["Mn", "4c", 0, 0.1441, 0.25], ["B", "4c", 0, 0.4316, 0.25]], "relaxed_in": "r²SCAN", "starting_structure": "a calculated one from the Materials Cloud three-dimensional crystals database, as copied in the data set Massive Atomic Diversity"}, "values": {"binding_energy_from_the_fermi_level_eV": 638.6, "binding_energy_shift_eV": -0.1, "initial_state_part_eV": -0.34, "screening_part_eV": 0.25, "counted_from": "the Fermi level", "reference_counted_from": "the Fermi level"}, "ground_state": {"method": "r²SCAN", "program": "our DFT code", "energy_above_hull_meV_per_atom": 11, "magnetic_order": "ferromagnetic"}, "notes_on_the_results": {"notes": ["The spins were started in the crystal's ferromagnetic order. The calculated moment on Mn, if it is real, would split the line into a multiplet. That is left out, since the level is averaged over both spins, so a spectrum's tallest peak may lie elsewhere.", "In the reference, the hole changes its atom's moment from 1.9 to 0.3 μB, which is part of the screening there.", "The remaining notes are on the crystal's structure and ground state.", "The crystal lies 11 meV per atom above another structure of this formula, a measured one (COD 4003013) in space group Pnma."]}, "run_times": {"this_property": ["VASP, r²SCAN ground state with its core levels, 2 runs (spin-polarised): 4.3 min (4 atoms, 6,318 k-points) and 4.5 min (8 atoms, 896 k-points) on 16 vCPUs.", "VASP, r²SCAN ΔSCF core-level binding energy from a ground state and a core-hole run, 2 runs (spin-polarised): 29 min (48 atoms, 72 k-points) and 39 min (32 atoms, 4×4×4 k-mesh) on 16 vCPUs (Intel Xeon).", "Together these used 20 vCPU-hours.", "Its runs, timed or not, include those on its reference."]}}